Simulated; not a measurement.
{"formula": "C14H14CuN2O6", "space_group": "P-1", "property": "refractive index and optical absorption", "method": {"name": "r²SCAN+rVV10 by independent particles, moved to HSE06's gap, without excitons, local fields, phonons or spin–orbit coupling", "program": "dft", "known_error": "We have no test on magnets, and in our tests on 54 other crystals with direct gaps over 1.2 eV, it missed the refractive index measured below the gap by 3% on average."}, "notes": ["The onsets share the error of HSE06's gap. In our tests on nine magnetic oxides of copper, HSE06's gap was always wider than the measured one, by 1.4 eV on average.", "Coordinates of k are in the reciprocal axes of the conventional cell.", "The remaining notes are on the crystal's structure and ground state.", "r²SCAN binds monovalent Cu in oxides too weakly against divalent Cu and the metal, by about 0.1 eV for each Cu atom in our test against measurement. So it makes Cu₂O unstable against CuO and Cu, though the real one is stable.", "Without a U, the gap in r²SCAN+rVV10 of a compound with moments on an open d shell can be several times too narrow.", "r²SCAN+rVV10 can choose the wrong magnetic order, or give one to a crystal that really has none."], "caution": "Some of these results are doubtful; see the notes after them.", "values": {"refractive_index_at_long_wavelengths": 1.63, "electronic_permittivity": 2.66, "refractive_index_at_589_nm": 1.65, "refractive_index_at_589_nm_by_polarisation": {"at 37° from a": 1.61, "at 30° from b": 1.64, "at 33° from c": 1.71}, "birefringence_at_long_wavelengths": 0.098, "birefringence_at_589_nm": 0.101, "abbe_number": 38, "onset_of_direct_absorption_at_1_per_μm_eV": 3.86, "onset_above_band_gap_eV": 0.0, "onset_of_direct_absorption_at_10_per_μm_eV": 6.25, "direct_absorption_at_589_nm_per_μm": 0, "efficiency_of_an_ideal_solar_cell_0.5_μm_thick_by_direct_absorption_percent": 0.1}, "structure": {"cell": {"a": 8.424, "b": 8.946, "c": 9.839, "alpha": 99.87, "beta": 95.77, "gamma": 93.43}, "sites": [["N", "2i", 0.1159, 0.3003, 0.1649], ["N", "2i", 0.2973, 0.1359, 0.3457], ["H", "2i", 0.0715, 0.8365, 0.7927], ["H", "2i", 0.0833, 0.7501, 0.211], ["H", "2i", 0.1635, 0.0824, 0.497], ["H", "2i", 0.1445, 0.5246, 0.8141], ["H", "2i", 0.2124, 0.8712, 0.0343], ["H", "2i", 0.1847, 0.3436, 0.7297], ["H", "2i", 0.2576, 0.8207, 0.4843], ["H", "2i", 0.2956, 0.4357, 0.1081], ["H", "2i", 0.3123, 0.1306, 0.8103], ["H", "2i", 0.3868, 0.9942, 0.9063], ["H", "2i", 0.4197, 0.4952, 0.8064], ["H", "2i", 0.4377, 0.1738, 0.192], ["H", "2i", 0.4544, 0.7384, 0.3172], ["H", "2i", 0.4685, 0.3075, 0.9458], ["Cu", "2i", 0.2172, 0.3408, 0.36], ["C", "2i", 0.0219, 0.786, 0.8734], ["C", "2i", 0.0268, 0.7374, 0.1051], ["C", "2i", 0.0407, 0.5717, 0.4777], ["C", "2i", 0.0981, 0.8056, 0.0076], ["C", "2i", 0.1188, 0.3491, 0.9337], ["C", "2i", 0.1847, 0.3669, 0.0712], ["C", "2i", 0.2012, 0.4207, 0.8302], ["C", "2i", 0.2491, 0.0407, 0.4271], ["C", "2i", 0.3038, 0.8966, 0.4204], ["C", "2i", 0.4031, 0.093, 0.2564], ["C", "2i", 0.4119, 0.8513, 0.327], ["C", "2i", 0.4211, 0.0934, 0.8614], ["C", "2i", 0.4647, 0.9515, 0.2441], ["C", "2i", 0.4629, 0.4849, 0.5659], ["O", "2i", -0.0029, 0.3005, 0.4699], ["O", "2i", 0.1401, 0.5476, 0.3894], ["O", "2i", 0.337, 0.3975, 0.5493], ["O", "2i", 0.3658, 0.4551, 0.8786], ["O", "2i", 0.4668, 0.4526, 0.3184], ["O", "2i", 0.493, 0.2094, 0.9709]], "relaxed_in": "r²SCAN+rVV10", "starting_structure": "a measured one from the Crystallography Open Database"}, "ground_state": {"method": "r²SCAN+rVV10", "program": "dft", "energy_above_hull_meV_per_atom": 227, "magnetic_order": "ferromagnetic", "kind_of_order_is_decided_in_this_method": false}, "notes_on_the_results": {"notes": ["Every transition is moved up by 2.58 eV, which makes the least direct gap 3.86 eV, as in HSE06. That is also its band gap.", "The transition across r²SCAN+rVV10's least direct gap, at the zone-boundary point k = (0, 0, 0.5), is weak: its Kane energy 2|p|²/m is 0.09 eV, as a mean over polarisations. The first transition at that point whose mean Kane energy is 1 eV or more lies 2.96 eV higher.", "Some polarisation reaches 1 per μm at 3.86 eV, but from 4.63 to 5.08 eV none does, and only at 6.00 eV do they all. The first polarisation lies at 5° from a and the last at 43° from c, 63° apart. In between, the strongest absorption falls back to 0.00 per μm, at 4.72 eV.", "Up to 11 eV, the mean ε₂, smoothed by 0.1 eV, has peaks of 4.2 at 7.6 eV and 3.3 at 8.1 eV.", "The shift exceeds the gap that it corrects, so the strength of the absorption near the edge is uncertain. Where that absorption is strong, the index is uncertain too, even at long wavelengths. In a magnet one shift for all transitions is crude, and those within an ion's own shell, which colour many such crystals, are missing. Local fields would lower the index and the absorption most for light polarised perpendicular to its chains.", "A weaker band lies below the main absorption, and the onset at 1 per μm may be either's.", "The remaining notes are on the crystal's structure and ground state.", "The magnetic order is undecided, since the lowest states are too close to rank with confidence."]}, "run_times": {"this_property": ["HSE06 single point with band energies (74 atoms, 12 k-points, bands at 6 k-points, spin-polarised): 61 s on 32 vCPUs (AMD EPYC).", "r²SCAN+rVV10 single point with independent-particle optics (74 atoms, 64 k-points, 313 bands, k·p interpolation between the k-points, spin-polarised): 4.9 min on 16 vCPUs (AMD EPYC).", "r²SCAN+rVV10 single point with independent-particle optics (74 atoms, 64 k-points, 1 k-point for the optics, 88 empty bands, spin-polarised): 3.4 min on 16 vCPUs (AMD EPYC).", "Together these used 2.8 vCPU-hours."]}}